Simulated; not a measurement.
{"formula": "NbC", "space_group": "P6_3/mmc", "property": "orbital make-up of the electronic states", "method": {"name": "r²SCAN, with Löwdin's projections of the states", "program": "our DFT code", "known_error": "In our tests on 61 crystals, our DFT code and VASP agreed within 0.05 eV on a centre and 1 point on a share nine times in ten, but another choice of orbitals often changes a share by 10 to 60% of itself, and typically moves a centre by 0.1 eV, or by 0.3 for an early metal's d and 0.7 for a metal's p."}, "notes": ["Our DFT code projects the states on free atoms' orbitals, made orthogonal by Löwdin's method, and our own script averages over energy, so counts and shares are approximate.", "A shell's centre is the mean energy of the middle 80% of its filled states, over all its element's atoms, and its marks are the means around their 10% and 90% points. Its count includes its share of the bonds, so a formally empty shell has one too.", "Energies are from the Fermi level, and states are counted down to −17 eV. A shell may have gaps between its marks, so its centre is a mean and needn't be a level. Weight in a distant band can pull a mark far out, and the centre too.", "Densities of states are of both spins, and are converged to about 5%, except beside narrow peaks and in dips. Those at the Fermi level are averaged over about 0.1 eV, so beside a steep edge they take in its tail.", "The rest of the states lies in shells that aren't named, such as most elements' outer s, or in no orbital, as between the atoms. Most metals' empty p shells aren't projected on, so their neighbours' counts and shares take in part of that weight."], "caution": "The crystal's structure or ground state is in some doubt; see the notes after the results.", "values": {"filled_shells": {"Nb 4d": {"electrons_per_atom": 3.9, "centre_eV": null, "lower_mark_eV": null, "upper_mark_eV": -1.0}, "C 2p": {"electrons_per_atom": 3.3, "centre_eV": -4.43, "lower_mark_eV": -6.3, "upper_mark_eV": -1.8}}, "states_at_the_fermi_level_per_eV_per_atom": 0.37, "mean_states_per_eV_per_atom_in_ranges_from_the_fermi_level": {"−1.5 to 0 eV": 0.29, "−0.3 to 0 eV": 0.41, "0 to 0.3 eV": 0.36, "0 to 1.5 eV": 0.46}, "shares_at_the_fermi_level_percent": {"Nb 4d": 73, "C 2p": 23, "the rest": 4}, "states_at_the_fermi_level_per_eV_per_atom_of_its_element": {"Nb 4d": 0.55, "C 2p": 0.17}}, "structure": {"cell": {"a": 3.152, "c": 15.662}, "sites": [["Nb", "2b", 0, 0, 0.25], ["Nb", "4f", "1/3", "2/3", 0.0838], ["C", "2a", 0, 0, 0], ["C", "4f", "1/3", "2/3", 0.6646]], "relaxed_in": "r²SCAN", "starting_structure": "a calculated one from the Open Quantum Materials Database"}, "ground_state": {"method": "r²SCAN", "program": "our DFT code", "energy_above_hull_meV_per_atom": 22, "magnetic_order": "none"}, "notes_on_the_results": {"notes": ["Part of Nb 4d lies far down, among the s bands, which pull its lower mark down to −10.2 eV, and can pull its centre too, which comes out at −4.59 eV, so neither is given as a value.", "Within 1.5 eV of the Fermi level the density of states, per eV and atom and averaged over about 0.1 eV, is highest (0.63) at +1.30 eV. Within 1.5 eV of the Fermi level it is lowest (0.18) at −0.75 eV.", "The remaining notes are on the crystal's structure and ground state.", "Another structure of this formula, a measured one (COD 9008682) in space group Fm-3m, lies 17 meV per atom below the crystal."]}, "run_times": {"this_property": ["Our DFT code, r²SCAN single point with density of states (12 atoms, 507 k-points, 2,880-point k-mesh for the density of states): 11 s on 16 vCPUs (AMD EPYC)."]}}